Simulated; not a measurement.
{"material": "amorphous SiO₂/largely crystalline HfO₂ with an oxide layer of 75% Sr and 25% Lu", "family": "dipole layers between amorphous silica and largely crystalline hafnia", "design": {"dopant": "Sr", "codopant": "Lu", "share": 25}, "added_cations_1e14_per_cm2": {"Lu": 1.81, "Sr": 5.44}, "method": "Learned potentials made this structure. NEP89 quenched the two films, and PET-MAD relaxed them, and then, with every mass set to 25 u, melted the middle of the stack at 5000 K, held it at 3200 K for 4.5 ps, cooled it to 1400 K in 9 ps and then to 100 K, and relaxed it. r²SCAN at 500 eV (PAW, Γ point, dipole correction) then relaxed it for up to 12 steps, towards 0.12 eV/Å. Atoms tagged 0 stayed where the potentials put them, and those tagged 2 moved as one body. The undoped stacks' and crystalline oxides' values were calculated beforehand in the DFT code, with the same PAW files. A threshold shift is the vacuum step of a blank, which is the same stack with a layer of HfO₂, less this stack's.", "check_against_measurements": "This method missed its check: for six elements, differences between mean shifts were 0.32 V off, where 0.25 was allowed and predicting no change gives 0.44. That supports a large change's direction, and not its size. The other quantities are unchecked. No measured shift was compared for Lu. Measured with Sr alone, in other stacks: the most negative of five caps of unknown dose (Kirsch et al., Applied Physics Letters, 2008), whose shifts were 0.25 to 0.6 V in size (Sivasubramani et al., VLSI Symposium 2007).", "limits": "There is no silicon channel, gate metal or fixed charge, and the layer was put at the interface by hand. The potentials have no explicit long-range electrostatics. PET-MAD's energies favour large dipoles more than r²SCAN's do, so it probably exaggerates differences between layers. The slab's free faces can set its gap. The melt's height is fixed by an assumed volume for each oxide, which the added thickness mostly repeats.", "note": "This is one small glass. Its step scatters from glass to glass by 0.6 to 1.2 V, depending on the layer, so only the mean of many is a prediction. A state's shares are as the DFT code divides it among the atoms, and another division would give other shares.", "zero_of_the_shifts": "The blank only adds HfO₂ to HfO₂, which should shift nothing, yet its vacuum step lies 0.26 ± 0.05 V from that of the stack with no layer, for an unknown cause. So the zero of these shifts is unsure by about that much, and those from the blank were mostly more negative than the measured ones.", "threshold_shift_of_all_cells_V": {"mean": -1.041, "standard_error": 0.085, "cells": 128, "mean_from_the_stack_with_no_layer": -0.776}, "r2SCAN": {"vacuum_step_hafnia_less_silica_eV": -0.598, "slab_gap_eV": 3.836, "highest_filled_state_shares": {"O": 0.93, "Si": 0.0, "Hf": 0.03, "Lu": 0.0, "Sr": 0.04}, "lowest_empty_state_shares": {"O": 0.64, "Si": 0.12, "Hf": 0.06, "Lu": 0.04, "Sr": 0.13}, "threshold_shift_V": -0.972, "largest_force_left_eV_per_angstrom": 0.038, "dopants": {"Lu": {"effective_coordination_number": 5.61, "oxygen_bond_angstrom": 2.206, "share_of_its_oxygens_on_Si": 0.18, "share_of_its_oxygens_on_Hf": 1.0}, "Sr": {"effective_coordination_number": 4.96, "oxygen_bond_angstrom": 2.542, "share_of_its_oxygens_on_Si": 0.42, "share_of_its_oxygens_on_Hf": 0.67}}, "Si_O_Si_bridges": 44, "oxygens_on_one_Si": 8, "O_O_bonds": 0}, "structure_from_the_learned_potentials": {"cell_angstrom": [10.5, 10.5, 29.0], "elements": "O Si Si O O Si Si O O Si O O O O O O Si Si O O O O O Si O O O O O Si O O Si Si Si O O O O O Si O Si O O Si O Si O O O O O O Si Si Si O Si O Si O O O O O Si Si Si O O O O O O O Hf O O Hf Hf O Hf O Hf O O Hf O O O Hf O O Hf O Hf O O Hf O O O O Hf O O O Hf Hf O O O Hf O Hf O Hf O O O Hf O Hf O Hf O O O Hf O O Hf O O Hf O Hf O O O Hf O O Lu Sr O O O O Sr Sr O O Sr Sr O O Lu O Sr", "tags": "01110110100100100000110011110000010110001101001101000110001101001101100012212112121121211212222111121122221221122221211121122112121112212211212211111111111111111", "positions_angstrom": [[3.617, 1.126, 7.31], [0.645, 0.931, 11.421], [8.143, 0.863, 11.881], [8.131, 0.872, 10.242], [2.63, 7.328, 5.483], [6.906, 6.151, 11.727], [2.813, 2.83, 11.291], [6.095, 4.151, 5.72], [7.631, 6.762, 13.01], [1.507, 3.139, 6.106], [9.418, 0.23, 5.937], [1.745, 8.139, 9.85], [2.141, 4.634, 5.867], [0.182, 6.115, 5.929], [6.182, 2.936, 10.071], [10.441, 2.784, 5.774], [6.279, 2.517, 5.91], [1.749, 6.162, 6.259], [7.219, 9.412, 6.789], [8.988, 1.961, 7.86], [1.334, 9.955, 11.564], [7.768, 10.087, 12.739], [2.459, 2.173, 5.209], [8.832, 9.543, 6.89], [6.423, 4.607, 12.162], [3.987, 8.921, 10.622], [7.011, 2.058, 12.355], [2.393, 7.828, 12.51], [9.32, 8.074, 6.494], [2.61, 7.685, 8.579], [4.846, 8.746, 6.25], [6.202, 2.205, 7.509], [6.778, 5.261, 6.711], [0.04, 0.86, 16.79], [9.443, 6.507, 6.865], [9.957, 4.22, 10.342], [9.752, 1.119, 12.26], [1.699, 2.822, 7.701], [9.465, 6.393, 8.497], [7.808, 2.2, 5.459], [0.48, 4.748, 11.595], [5.618, 6.93, 11.101], [3.26, 8.761, 6.026], [0.05, 6.344, 11.098], [5.09, 1.649, 5.194], [9.194, 1.832, 6.235], [2.896, 1.932, 9.909], [2.413, 8.715, 11.219], [9.324, 9.931, 8.388], [7.956, 6.059, 10.495], [3.969, 6.852, 8.892], [2.619, 8.9, 7.504], [6.53, 4.688, 8.21], [0.608, 9.899, 16.325], [5.954, 3.124, 11.645], [3.077, 2.262, 8.337], [6.088, 8.315, 7.156], [6.265, 6.781, 6.666], [9.448, 5.752, 9.976], [0.199, 1.165, 9.863], [3.602, 1.123, 5.679], [4.339, 2.922, 11.901], [8.343, 5.433, 6.366], [1.749, 6.509, 7.867], [10.224, 2.111, 15.89], [0.044, 4.514, 13.106], [5.746, 3.326, 8.587], [9.284, 0.906, 9.086], [4.938, 7.772, 9.899], [5.972, 8.356, 8.789], [3.092, 10.142, 5.176], [4.138, 3.494, 8.437], [8.997, 7.91, 18.313], [0.233, 7.86, 21.8], [0.282, 9.611, 23.755], [9.345, 6.063, 19.999], [1.648, 9.609, 22.28], [0.947, 7.666, 17.865], [1.167, 1.206, 18.003], [6.896, 2.602, 22.299], [8.03, 6.026, 18.382], [5.485, 0.857, 21.81], [4.983, 4.164, 16.017], [1.384, 2.535, 20.213], [9.488, 4.354, 23.391], [0.156, 7.393, 14.743], [8.34, 9.607, 23.82], [0.028, 4.346, 19.608], [3.699, 0.628, 18.605], [8.008, 4.352, 22.012], [3.556, 3.421, 15.019], [6.896, 6.104, 22.298], [3.083, 9.607, 23.815], [8.342, 6.107, 23.82], [1.647, 2.608, 22.278], [9.41, 2.623, 19.703], [10.43, 7.817, 19.766], [4.114, 2.652, 20.172], [1.624, 4.247, 18.248], [6.9, 9.604, 22.294], [4.342, 3.498, 17.853], [1.295, 9.588, 19.992], [5.526, 2.603, 23.771], [5.481, 4.352, 21.812], [1.646, 6.109, 22.28], [2.762, 7.86, 21.996], [6.665, 6.033, 20.116], [8.011, 7.854, 22.007], [9.486, 7.856, 23.39], [2.78, 2.527, 18.713], [4.061, 5.766, 19.487], [5.482, 7.848, 21.812], [8.341, 2.602, 23.824], [9.489, 0.856, 23.389], [5.527, 6.101, 23.771], [9.913, 8.059, 16.336], [0.231, 4.358, 21.799], [5.422, 1.006, 19.664], [6.567, 3.053, 15.493], [6.373, 9.621, 20.055], [0.284, 2.609, 23.756], [7.766, 9.62, 18.417], [6.649, 2.595, 20.055], [4.23, 4.357, 23.392], [5.526, 9.605, 23.761], [2.545, 6.231, 18.222], [2.965, 5.845, 16.36], [2.765, 0.857, 21.994], [5.669, 5.975, 15.276], [4.23, 7.856, 23.392], [6.541, 0.667, 17.978], [1.357, 6.223, 20.087], [10.348, 0.918, 19.768], [2.761, 4.361, 21.996], [0.282, 6.107, 23.757], [6.602, 7.651, 15.896], [0.236, 0.862, 21.798], [4.231, 0.856, 23.391], [3.559, 8.057, 18.374], [9.158, 9.731, 19.988], [8.013, 0.855, 22.004], [5.413, 4.277, 19.6], [3.084, 2.608, 23.807], [3.084, 6.11, 23.812], [5.203, 7.636, 19.654], [9.804, 8.152, 12.701], [8.126, 9.202, 16.13], [2.041, 4.283, 11.236], [6.501, 7.836, 17.909], [5.335, 8.905, 15.124], [3.535, 7.297, 14.477], [7.952, 2.684, 17.597], [9.392, 4.634, 17.931], [6.549, 4.714, 17.918], [8.105, 4.751, 14.37], [6.576, 0.47, 14.779], [9.294, 0.529, 17.839], [8.384, 6.52, 16.226], [2.247, 9.618, 18.092], [1.735, 1.927, 12.114], [1.343, 4.071, 15.304]]}, "structure_after_r2SCAN": {"cell_angstrom": [10.5, 10.5, 29.0], "elements": "O Si Si O O Si Si O O Si O O O O O O Si Si O O O O O Si O O O O O Si O O Si Si Si O O O O O Si O Si O O Si O Si O O O O O O Si Si Si O Si O Si O O O O O Si Si Si O O O O O O O Hf O O Hf Hf O Hf O Hf O O Hf O O O Hf O O Hf O Hf O O Hf O O O O Hf O O O Hf Hf O O O Hf O Hf O Hf O O O Hf O Hf O Hf O O O Hf O O Hf O O Hf O Hf O O O Hf O O Lu Sr O O O O Sr Sr O O Sr Sr O O Lu O Sr", "tags": "01110110100100100000110011110000010110001101001101000110001101001101100012212112121121211212222111121122221221122221211121122112121112212211212211111111111111111", "positions_angstrom": [[3.617, 1.126, 7.31], [0.643, 0.877, 11.409], [8.133, 0.754, 11.819], [8.137, 0.864, 10.192], [2.63, 7.328, 5.483], [6.881, 6.074, 11.743], [2.846, 2.725, 11.255], [6.095, 4.151, 5.72], [7.438, 6.68, 13.115], [1.507, 3.139, 6.106], [9.418, 0.23, 5.937], [1.742, 8.143, 9.837], [2.141, 4.634, 5.867], [0.182, 6.115, 5.929], [6.197, 2.856, 10.028], [10.441, 2.784, 5.774], [6.279, 2.517, 5.91], [1.749, 6.162, 6.259], [7.219, 9.412, 6.789], [8.988, 1.961, 7.86], [1.361, 9.928, 11.542], [7.708, 9.923, 12.544], [2.459, 2.173, 5.209], [8.832, 9.543, 6.89], [6.48, 4.499, 12.066], [4.009, 8.874, 10.653], [7.052, 1.978, 12.285], [2.303, 7.755, 12.457], [9.32, 8.074, 6.494], [2.61, 7.685, 8.579], [4.846, 8.746, 6.25], [6.202, 2.205, 7.509], [6.778, 5.261, 6.711], [-0.124, 0.174, 16.239], [9.443, 6.507, 6.865], [9.939, 4.129, 10.145], [9.739, 0.986, 12.229], [1.699, 2.822, 7.701], [9.465, 6.393, 8.497], [7.808, 2.2, 5.459], [0.478, 4.55, 11.429], [5.63, 6.83, 11.037], [3.26, 8.761, 6.026], [0.129, 6.175, 11.046], [5.09, 1.649, 5.194], [9.194, 1.832, 6.235], [2.929, 1.83, 9.883], [2.425, 8.683, 11.211], [9.324, 9.931, 8.388], [8.056, 6.084, 10.619], [3.969, 6.852, 8.892], [2.619, 8.9, 7.504], [6.53, 4.688, 8.21], [0.459, 9.214, 15.779], [5.978, 3.021, 11.597], [3.077, 2.262, 8.337], [6.088, 8.315, 7.156], [6.265, 6.781, 6.666], [9.469, 5.692, 9.942], [0.218, 1.156, 9.854], [3.602, 1.123, 5.679], [4.366, 2.861, 11.845], [8.343, 5.433, 6.366], [1.749, 6.509, 7.867], [10.105, 1.415, 15.309], [-0.025, 4.072, 12.847], [5.746, 3.326, 8.587], [9.302, 0.91, 9.073], [4.949, 7.744, 9.896], [5.972, 8.356, 8.789], [3.092, 10.142, 5.176], [4.138, 3.494, 8.437], [8.849, 7.238, 17.798], [0.034, 7.165, 21.242], [0.082, 8.916, 23.196], [9.165, 5.372, 19.448], [1.448, 8.914, 21.722], [0.8, 6.945, 17.324], [1.002, 0.52, 17.445], [6.697, 1.908, 21.74], [7.832, 5.373, 17.838], [5.286, 0.162, 21.252], [4.861, 3.558, 15.574], [1.197, 1.836, 19.659], [9.289, 3.658, 22.832], [0.105, 6.766, 14.269], [8.141, 8.912, 23.262], [-0.165, 3.647, 19.054], [3.527, -0.078, 18.056], [7.808, 3.657, 21.453], [3.58, 2.511, 14.614], [6.697, 5.408, 21.74], [2.884, 8.912, 23.256], [8.143, 5.412, 23.262], [1.448, 1.913, 21.719], [9.23, 1.925, 19.179], [10.259, 7.117, 19.227], [3.925, 1.943, 19.663], [1.443, 3.535, 17.706], [6.7, 8.91, 21.735], [4.188, 2.799, 17.375], [1.126, 8.889, 19.436], [5.327, 1.908, 23.212], [5.282, 3.657, 21.254], [1.447, 5.414, 21.721], [2.563, 7.165, 21.438], [6.477, 5.359, 19.567], [7.812, 7.16, 21.448], [9.287, 7.16, 22.832], [2.611, 1.819, 18.198], [3.88, 5.102, 18.964], [5.283, 7.153, 21.253], [8.142, 1.907, 23.265], [9.289, 0.161, 22.83], [5.328, 5.406, 23.212], [9.776, 7.342, 15.854], [0.032, 3.663, 21.24], [5.246, 0.312, 19.098], [6.504, 2.503, 15.074], [6.183, 8.937, 19.474], [0.084, 1.914, 23.197], [7.588, 8.916, 17.824], [6.463, 1.906, 19.481], [4.03, 3.662, 22.834], [5.326, 8.91, 23.203], [2.374, 5.497, 17.708], [2.878, 4.98, 15.88], [2.566, 0.162, 21.436], [5.444, 5.393, 14.79], [4.03, 7.161, 22.834], [6.348, -0.024, 17.373], [1.179, 5.518, 19.532], [10.167, 0.218, 19.214], [2.561, 3.666, 21.438], [0.083, 5.412, 23.198], [6.554, 7.025, 15.125], [0.036, 0.168, 21.24], [4.032, 0.16, 22.832], [3.408, 7.338, 17.68], [8.967, 9.059, 19.427], [7.814, 0.16, 21.445], [5.219, 3.596, 19.082], [2.885, 1.913, 23.248], [2.885, 5.415, 23.253], [5.058, 6.971, 19.026], [9.889, 8.106, 12.522], [8.053, 8.538, 15.6], [2.065, 4.163, 11.108], [6.397, 7.149, 17.303], [5.184, 8.323, 14.689], [3.272, 6.832, 14.371], [7.767, 2.007, 17.171], [9.195, 3.938, 17.388], [6.346, 4.054, 17.388], [8.215, 4.043, 14.094], [6.23, -0.0, 14.541], [9.124, -0.133, 17.275], [8.282, 5.834, 15.744], [2.074, 8.922, 17.533], [1.75, 1.863, 12.106], [1.363, 3.197, 14.824]]}, "run_times": ["melt and quench of 2 cells with the learned potential PET-MAD, 64 runs (161 atoms): 2,335 to 5,266 s each on 4 vCPUs (AMD EPYC, Intel Xeon).", "r²SCAN relaxation, 128 runs (161 atoms): 110 to 1,275 s each on 16 vCPUs (AMD EPYC, Intel Xeon).", "HSE06 single point, 4 runs (161 atoms): 382 to 676 s each on 16 vCPUs (AMD EPYC)."]}